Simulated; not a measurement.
{"formula": "AgInAl4Se8", "space_group": "C2", "property": "surface energy and band edges", "of": {"face": "(1 1 0)", "terminations": ["half a plane of Se, with AgAl2 at 2.42 Å beneath it as cut", "half a plane of Se, with Se at 0.21 Å beneath it as cut"]}, "method": {"name": "r²SCAN+rVV10 on a slab", "program": "dft"}, "notes": ["The cut leaves half of one plane on each side, and a face that ends in a whole plane can have very different values.", "The cut breaks 3.7 Al–Se (2.45 to 2.47 Å), 2.7 In–Se (2.61 to 2.62 Å) and 1.8 Ag–Se (2.62 Å) bonds per nm², for the two new faces together.", "The slab's two sides differ, so its energy and stress are their means, and any pair of numbers is in the order of the terminations.", "The slab is bare and stoichiometric. A learned potential (PET-OMat) chose its cut.", "The remaining notes are on the crystal's structure and ground state.", "r²SCAN+rVV10 puts Cu's and Ag's filled d levels too high, so such a compound's gap is typically 0.6 to 1.1 eV too narrow, and can close."], "caution": "Some of these results are doubtful; see the notes after them.", "structure": {"cell": {"a": 8.102, "b": 10.757, "c": 8.107, "beta": 90.42}, "sites": [["Ag", "2a", 0, 0, 0], ["In", "2b", 0, 0.5121, 0.5], ["Al", "2a", 0, 0.5201, 0], ["Al", "2b", 0, 0.9911, 0.5], ["Al", "4c", 0.2419, 0.7567, 0.243], ["Se", "4c", -0.0013, 0.3735, 0.7663], ["Se", "4c", 0.0105, 0.863, 0.734], ["Se", "4c", 0.227, 0.1411, 0.4978], ["Se", "4c", 0.2393, 0.6441, 0.9938]], "relaxed_in": "r²SCAN+rVV10", "starting_structure": "a calculated one from the Materials Project", "slab": {"atoms": 84, "thickness_A": 19.4, "surface_cell": {"a": 8.11, "b": 13.47, "gamma": 89.7}}}, "values": {"mean_surface_energy_J_per_m2": null, "ionisation_energy_eV": null, "electron_affinity_eV": null}, "ground_state": {"method": "r²SCAN+rVV10", "program": "dft", "energy_above_hull_meV_per_atom": 1, "magnetic_order": "none"}, "notes_on_the_results": {"notes": ["As cut, the slab has an electric field inside, from a polar cut or from charge that passes between its sides, and it wasn't relaxed. Another termination of this face needn't have one. Such a field tilts a slab's levels, and makes its energy depend on its thickness. So its figures are unreliable, and none is given as a value."], "on_the_method": {"known_error": "None applies, since it gives no value."}}, "run_times": {"this_property": ["The learned potential PET-OMat, first guess at the structure, which DFT may not use (14 atoms): 6 s on 4 vCPUs (AMD EPYC).", "The learned potential PET-OMat, screening and relaxations of candidate slabs, 4 runs (at most 128 atoms): from 39 s (1 face) to 6.2 min (17 faces) on 16 vCPUs, summing to 9.7 min.", "r²SCAN+rVV10 relaxation in a fixed cell, 4 runs (cell with vacuum): from 47 s (70 atoms, 4 k-points, 9 steps) to 81 s (42 atoms, 9 k-points, 7 steps) on 16 vCPUs, summing to 4.0 min.", "r²SCAN+rVV10 single point, 16 runs: from 18 s (42 atoms, 4 k-points, cell with vacuum) to 8.9 min (84 atoms, 35 k-points, cell with vacuum) on 16 vCPUs, summing to 36 min.", "r²SCAN+rVV10 single point, 5 runs: from 31 s (14 atoms, 3×3×3 k-mesh) to 54 s (14 atoms, 36 k-points) on 4 vCPUs (Intel Xeon), summing to 3.7 min.", "r²SCAN+rVV10 single point with band energies, 2 runs (cell with vacuum): 32 s (42 atoms, 9 k-points, bands at 20 k-points) and 4.3 min (70 atoms, 6 k-points, bands at 14 k-points) on 16 vCPUs.", "r²SCAN+rVV10 single point with band energies, 2 runs (14 atoms, bands at 1 k-point): 29 s (3×3×3 k-mesh) and 44 s (48 k-points) on 4 vCPUs (Intel Xeon).", "HSE06 single point with band energies (14 atoms, 48 k-points, bands at 1 k-point): 72 s on 16 vCPUs (Intel Xeon).", "HSE06 single point, 2 runs (4 k-points, cell with vacuum): 37 s (28 atoms) and 2.9 min (42 atoms) on 16 vCPUs (Intel Xeon).", "Together these used 16 vCPU-hours.", "These runs were for 5 cuts of its faces together."]}}